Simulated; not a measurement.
{"formula": "Ag2CrO4", "space_group": "Pnma", "property": "relaxed structure and ground state", "method": {"name": "vdW-DF2", "program": "VASP 6.6.1", "in_general": "The crystal is relaxed with density functional theory in VASP, a plane-wave PAW code, using vdW-DF2, a nonlocal van der Waals functional, with spin. DFT starts from a learned potential's guess (PET-MAD or PET-OMat) where that lies near the starting structure, and from the starting structure too where the guess goes far. A few collinear magnetic orders are tried wherever a moment survives, and the relaxation keeps the starting symmetry unless such an order lowers it. All this is at 0 K, for perfectly ordered crystals, without zero-point energy, spin–orbit coupling or a Hubbard U. VASP gives the energies, forces and stresses, and our own optimiser moves the atoms and the cell, with the stress corrected for the finite cutoff."}, "values": {"volume_Å3_per_atom": 15.35, "density_g_per_cm3": 5.13, "formation_energy_eV_per_atom": -1.389, "band_gap_eV": 1.39, "least_direct_gap_eV": 1.43, "magnetic_order": "none"}, "structure": {"cell": {"a": 10.406, "b": 7.132, "c": 5.792}, "sites": [["Ag", "4a", 0, 0, 0], ["Ag", "4c", 0.1452, 0.25, 0.5104], ["Cr", "4c", 0.3192, 0.25, 0.0317], ["O", "4c", 0.1577, 0.25, 0.0893], ["O", "4c", 0.3478, 0.25, 0.746], ["O", "8d", 0.1137, 0.5573, 0.6522]], "relaxed_in": "vdW-DF2", "starting_structure": "a measured one from the Crystallography Open Database", "before_relaxation": {"space_group": "Pnma", "cell": {"a": 10.063, "b": 7.029, "c": 5.54}, "sites": [["Ag", "4a", 0, 0, 0], ["Ag", "4c", 0.134, 0.25, 0.4967], ["Cr", "4c", 0.3161, 0.25, 0.0161], ["O", "4c", 0.1506, 0.25, 0.0677], ["O", "4c", 0.3502, 0.25, 0.7211], ["O", "8d", 0.1155, 0.5647, 0.6417]]}}, "measured": ["Measured at an unlisted temperature: a = 10.063 Å, b = 7.029 Å and c = 5.540 Å (Hackert and Jacobson, Journal of Solid State Chemistry, 1971; COD 1509782). The relaxed volume is 9.7% larger. In the measured cell, the relaxed fractional coordinates put every atom within 0.14 Å of its measured place."], "notes_on_the_results": {"notes": ["Relaxed Ag₂CrO₄: space group Pnma, 28 atoms in the primitive cell, 15.35 Å³ per atom, 5.13 g/cm³", "Neighbours: Ag1 has 6 O (2 at 2.37, 2 at 2.48 and 2 at 2.78 Å) [AgO₆ octahedron, uneven bonds]. Ag2 has 4 O (2 at 2.36, 1 at 2.44 and 1 at 2.51 Å) [AgO₄, with angles of 86, 111, 120 and 136°]. Cr has 4 O (1 at 1.68, 2 at 1.69 and 1 at 1.71 Å) [CrO₄ tetrahedron]. O1 has 1 Cr at 1.71 Å and 3 Ag (1 at 2.44 and 2 at 2.48 Å). O2 has 1 Cr at 1.68 Å and 3 Ag (1 at 2.51 and 2 at 2.78 Å). O3 has 1 Cr at 1.69 Å and 2 Ag at 2.36 and 2.37 Å. The shortest Ag–Cr distance is 3.31 Å and Ag–Ag 3.57 Å.", "DFT ends in this structure both from the starting structure and from a learned potential's guess.", "Formation energy: −1.389 eV per atom, from fcc Ag (space group Fm-3m), antiferromagnetic bcc Cr (space group Im-3m) and O₂ molecules.", "Magnetism: no moments survive from a start with parallel spins.", "Band gap (vdW-DF2): 1.39 eV, indirect, from Γ to a point near k = (0, 0, 0.4). The least direct gap is 1.43 eV, at a point near k = (0, 0, 0.33). Here k is in the reciprocal axes of the conventional cell."]}, "run_times": {"this_calculation": ["The learned potential PET-OMat, first guess at the structure, which DFT may not use (28 atoms): 11 s on 4 vCPUs (AMD EPYC).", "VASP, vdW-DF2 single point, 3 runs (28 atoms): from 3.5 min (12 k-points, spin-polarised, light settings) to 5.2 min (48 k-points) on 32 vCPUs (AMD EPYC), summing to 13 min.", "The learned potential PET-OMat, finite-difference Hessian to precondition DFT's relaxation, 2 runs (28 atoms): 9 to 15 s each on 4 vCPUs.", "VASP, vdW-DF2 relaxation, 2 runs (28 atoms, 12 k-points): 10 min (6 steps) and 13 min (7 steps) on 32 vCPUs.", "VASP, vdW-DF2 single point with band energies (28 atoms, 24 k-points, bands at 69 k-points): 14 min on 32 vCPUs (AMD EPYC).", "Together these used 27 vCPU-hours."]}}